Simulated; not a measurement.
{"formula": "AgCuSnSe4", "space_group": "Imma", "property": "Mössbauer parameters", "of": {"nucleus": "119Sn"}, "method": {"name": "r²SCAN", "program": "dft", "known_error": "In our tests its isomer shifts missed 27 measured ones by 0.12 mm/s on average, and its splittings were typically a quarter off, and too large for tin(II)."}, "notes": ["The parameters are for atoms at rest. Velocities are for the γ ray of 23.87 keV. The splitting has the sign of eQVzz, for the excited level's tabulated quadrupole moment Q of −132 mb (Stone, IAEA, INDC(NDS)-0833, 2021).", "The hyperfine field rests on the calculated magnetic order, leaves out its orbital and dipolar parts, and isn't given as a value. At Sb in Pd₂MnSb it was 15% too large (Phys. Rev. C 13, OSTI 7362589).", "The isomer shift is against CaSnO₃ or SnO₂, from the density at the nucleus by a straight line that is fitted to the measured shifts of 27 sites. How well it ranks similar crystals hasn't been tested.", "Spin–orbit coupling is left out, which can move the gradients at and beside Sn. In our tests it moved some heavy elements' by next to nothing, and Bi's in Bi₂Se₃ by over half.", "The gradients are those of the magnetic state, whose order, uneven filling of the orbitals or slight distortion can give a site a gradient or an asymmetry that the structure's symmetry forbids."], "caution": "The crystal's structure or ground state is in some doubt; see the notes after the results.", "values": {"sites": {"Sn": {"isomer_shift_mm_per_s": 1.54, "quadrupole_splitting_mm_per_s": 0.53, "Vzz_1e21_V_per_m2": -6.32, "asymmetry": 0.25, "Vzz_axis": "towards a neighbouring Se", "contact_hyperfine_field_T": null}}}, "structure": {"cell": {"a": 7.714, "b": 7.979, "c": 10.671}, "sites": [["Ag", "4e", 0, 0.25, 0.6456], ["Cu", "4c", 0.25, 0.25, 0.25], ["Sn", "4a", 0, 0, 0], ["Se", "8h", 0, 0.0348, 0.248], ["Se", "8i", 0.2423, 0.25, 0.0149]], "relaxed_in": "r²SCAN", "starting_structure": "a calculated one from the Alexandria database"}, "ground_state": {"method": "r²SCAN", "program": "dft", "energy_above_hull_meV_per_atom": 90, "magnetic_order": "antiferromagnetic", "kind_of_order_is_decided_in_this_method": false}, "notes_on_the_results": {"notes": ["At Sn the calculation gives a contact hyperfine field of zero.", "By Löwdin's projections, Sn's valence shell holds 1.29 s and 2.06 p electrons, of which the p orbital along the axis of Vzz holds 0.70 electrons, and the two across it 0.68 each on average. These counts move charge from anions to cations, so they compare only between sites with like neighbours, and to about 0.03 electron. In our tests an imbalance of under 0.2 electron followed the gradient poorly. In a few test crystals an s electron was worth about +3.6 mm/s of shift, and a p electron −0.4.", "The remaining notes are on the crystal's structure and ground state.", "Started from a learned potential's guess instead, DFT relaxes the crystal into another form, with space group Imma and 24.20 Å³ per atom, which is 13 meV per atom lower, and which the energy above the hull doesn't count.", "Only some starts reach its moments, and DFT often gives such a metal moments that the real one lacks, so this one's may not be real."]}, "run_times": {"this_property": ["r²SCAN single point with electric field gradients, 2 runs (28 atoms, spin-polarised): 1.7 min (150 k-points) and 1.8 min (96 k-points) on 16 vCPUs (Intel Xeon).", "r²SCAN single point (28 atoms, 150 k-points, spin-polarised): 2.2 min on 16 vCPUs (Intel Xeon).", "Together these used 91 vCPU-minutes."]}}